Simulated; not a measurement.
{"formula": "Y3CuSi2", "space_group": "Pnma", "property": "electric field gradients and quadrupole couplings", "method": {"name": "r²SCAN", "program": "dft", "known_error": "In our tests on 74 crystals, 83 quadrupole couplings of various elements lay typically 10% from the measured ones, and within 25% four times in five, though small ones can be far off."}, "notes": ["The gradients are for atoms at rest. Vzz is the tensor's principal value of largest size. A coupling is the size of eQVzz/h, for the isotope's tabulated quadrupole moment Q (Stone, IAEA, INDC(NDS)-0833, 2021). A site's number counts its element's sites in the structure's order."], "structure": {"cell": {"a": 11.273, "b": 4.149, "c": 11.461}, "sites": [["Y", "4c", 0.0609, 0.25, 0.1227], ["Y", "4c", 0.2086, 0.25, 0.8031], ["Y", "4c", 0.3784, 0.25, 0.0607], ["Cu", "4c", 0.1324, 0.25, 0.3631], ["Si", "4c", 0.3066, 0.25, 0.4928], ["Si", "4c", 0.4738, 0.25, 0.8161]], "relaxed_in": "r²SCAN", "starting_structure": "a calculated one from the Alexandria database"}, "values": {"sites": {"Y1": {"Vzz_1e21_V_per_m2": -2.03, "asymmetry": 0.1}, "Y2": {"Vzz_1e21_V_per_m2": 5.83, "asymmetry": 0.19}, "Y3": {"Vzz_1e21_V_per_m2": 3.02, "asymmetry": 0.72}, "Cu": {"Vzz_1e21_V_per_m2": 3.98, "asymmetry": 0.34, "Vzz_axis": "at 79° to its shortest bond (to Si)", "isotope": "63Cu", "quadrupole_coupling_size_MHz": 21.2, "highest_NQR_line_MHz": 10.8}, "Si1": {"Vzz_1e21_V_per_m2": -2.26, "asymmetry": 0.58}, "Si2": {"Vzz_1e21_V_per_m2": 1.25, "asymmetry": 0.49}}}, "ground_state": {"method": "r²SCAN", "program": "dft", "energy_above_hull_meV_per_atom": 0, "magnetic_order": "none"}, "notes_on_the_results": {"notes": ["By Löwdin's projections, Cu's d orbitals hold 9.66 electrons, and dxy + dx²−y² − (dxz + dyz)/2 − dz² is −0.02, with z along the axis of Vzz. These counts move charge from anions to cations, so they compare only between sites with like neighbours, and to about 0.03 electron. A positive imbalance makes Vzz more positive, but uneven p orbitals, which aren't counted, often outweigh it.", "At Y1, Y2, Y3, Si1 and Si2, a coarser mesh of k-points may change the gradient by up to a quarter, or by 0.04 × 10²¹ V/m² where it is small."]}, "run_times": {"this_property": ["r²SCAN single point with electric field gradients, 2 runs (24 atoms): 19 s (162 k-points) and 39 s (352 k-points) on 16 vCPUs (AMD EPYC).", "r²SCAN single point (24 atoms, 162 k-points): 38 s on 16 vCPUs (AMD EPYC).", "Together these used 26 vCPU-minutes."]}}